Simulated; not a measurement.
{"formula": "BaCa2WN4", "space_group": "Pmn2_1", "property": "large polarons", "method": {"name": "r²SCAN, by Fröhlich's model and Feynman's solution of it, from the band masses, the Born charges and the vibrations at Γ", "program": "dft", "known_error": "In our tests on six simple semiconductors and halides, the electrons' coupling lay within 20% of the value that follows from measurements in five (listed by Devreese, arXiv:cond-mat/0004497) and was half of it in CuCl (whose measured phonon we took from memory), and holes, edges of d or f bands and compounds of Pb, Bi or Po weren't tested."}, "notes": ["Spin–orbit coupling is left out. Where an edge is made of the levels of W, other than s levels, it can change that carrier's mass severalfold, and the other values change with the mass.", "Masses are in electron masses, at the polar phonons' energy from each band edge, and α is the Fröhlich coupling. The model leaves out short-range forces, which can trap a carrier whatever its α.", "Here k is in the reciprocal vectors of the cell that is given.", "The remaining notes are on the crystal's structure and ground state.", "The gap in r²SCAN is typically 20 to 30% too narrow, by our tests."], "caution": "Some of these results are doubtful; see the notes after them.", "structure": {"cell": {"a": 7.958, "b": 6.322, "c": 5.859}, "sites": [["Ba", "2a", 0, 0.1558, 0], ["Ca", "4b", 0.2452, 0.3281, 0.4891], ["W", "2a", 0, 0.8058, 0.4744], ["N", "2a", 0, 0.102, 0.5149], ["N", "2a", 0, 0.766, 0.1588], ["N", "4b", 0.195, 0.6808, 0.5943]], "relaxed_in": "r²SCAN", "starting_structure": "a calculated one from the Alexandria database"}, "values": {"electron_frohlich_coupling": null, "electron_polaron_binding_meV": null, "electron_polaron_mass_m_e": null, "hole_frohlich_coupling": 3.33, "hole_polaron_binding_meV": 185, "hole_polaron_mass_m_e": 5.7, "mean_longitudinal_polar_phonon_meV": 53}, "ground_state": {"method": "r²SCAN", "program": "dft", "energy_above_hull_meV_per_atom": 44, "magnetic_order": "none"}, "notes_on_the_results": {"notes": ["ε∞ is 4.83 and ε₀ is 10.9, and 1/ε∞ − 1/ε₀, as a mean over directions, is 0.115. The longitudinal polar modes that screen most lie between 17 and 100 meV. One mean stands for them only roughly.", "Electrons, at Γ: the conductivity mass is 0.99, and α uses ⟨√m⟩² = 1.1. Summed over the polar modes, α is 2.04, and with a mean phonon of 53 meV the length √(ħ/2mω) is 8.0 Å. The polaron is bound by 112 meV, and its mass is 1.5. None of these numbers for the electrons counts as a value, since in r²SCAN another valley at the zone-boundary point k = (0, 0.5, 0), or a flat stretch of the band, lies within 0.05 eV of their edge, and the model leaves that out.", "Holes, at the zone-boundary point k = (0, 0.5, 0): the conductivity mass is 2.1, and α uses ⟨√m⟩² = 2.9. Summed over the polar modes, α is 3.33, and with a mean phonon of 53 meV the length √(ħ/2mω) is 5.0 Å. The polaron is bound by 185 meV, and its mass is 5.7. With the band's anisotropy, the coupling adds to the polaron's mass, to first order, as α = 4.64 would in a round band. By direction and band, the masses run from about 0.84 to 9.6 or more, so one mass stands for them only roughly. So heavy a carrier, with so short a length, may really be a small polaron, which this model doesn't describe.", "Each band within 0.12 eV of an edge is calculated out to 0.4 Å⁻¹ from it, and interpolated smoothly between the calculated directions. The conductivity mass is from the carriers' mean squared speed in those bands, by Boltzmann's weights. Their kT is set to two fifths of the phonons' energy, so that a parabolic band's current would be carried at that energy.", "For the coupling and the range of masses, a band is taken as a parabola in each direction, which understates α and the polaron's mass where it flattens further out. Where it doesn't reach the phonons' energy, the parabola is fitted where it comes nearest to that, and is rough. In the coupling, a split-off band counts by its Boltzmann factor at 300 K, or is left out if it's over 0.04 eV away and flat in some direction. A polaron's mass is the conductivity mass times the factor that Feynman's whole solution gives for the ellipsoid that best fits its band.", "The remaining notes are on the crystal's structure and ground state.", "The crystal lies 44 meV per atom above another structure of this formula, one from the Materials Project in space group Pbca."]}, "run_times": {"this_property": ["r²SCAN DFPT Γ-point phonons, permittivity and Born charges with their ground state (16 atoms, 36 k-points, further k-points of its own for the field's response): 69 s on 16 vCPUs (Intel Xeon).", "r²SCAN single point with band energies, 2 runs (16 atoms, 36 k-points, bands at 56 k-points): 14 s each on 16 vCPUs (Intel Xeon).", "r²SCAN single point with band energies, 3 runs (16 atoms, 36 k-points): from 11 s (bands at 1 k-point) to 15 s (bands at 11 k-points) on 4 vCPUs (Intel Xeon), summing to 40 s.", "Together these used 29 vCPU-minutes."]}}